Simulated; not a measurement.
{"formula": "LiAcNH", "space_group": "P4/nmm", "property": "relaxed structure and formation energy", "method": {"name": "r²SCAN", "program": "dft", "known_error": "On compounds other than oxides and halides in our tests, it missed measured formation enthalpies by 0.06 eV per atom and volumes by 1.6% on average."}, "notes": ["A learned potential took the relaxation's first steps, and DFT finished it. No distortion of lower symmetry was looked for, except any that an order of spins or orbitals brings, so the crystal may be unstable against one.", "The values with spin–orbit coupling rest on a further run, with no atom moved. All the others leave it out.", "The hull is built from a list of measured and predicted phases of these elements, in the same method. Most of those were relaxed by a learned potential and then loosely by DFT, which in a few left the potential's cell as it was.", "The formation energy leaves out zero-point energy, which matters with so much hydrogen.", "The formation energy is relative to bcc Li, fcc Ac, N₂ molecules and H₂ molecules.", "Our list of phases has no other structure of this formula, so none was compared.", "Actinium has no stable isotope, so this crystal is radioactive.", "With spin–orbit coupling a gap in r²SCAN is usually too narrow, so it needn't be nearer the real one than the gap without."], "structure": {"origin_choice": 2, "cell": {"a": 3.859, "c": 7.743}, "sites": [["Li", "2c", 0.25, 0.25, 0.0931], ["Ac", "2c", 0.25, 0.25, 0.6743], ["N", "2c", 0.25, 0.25, 0.3552], ["H", "2a", 0.75, 0.25, 0]], "relaxed_in": "r²SCAN", "before_relaxation": {"source": "a calculated one from the Alexandria database", "space_group": "P4/nmm", "origin_choice": 2, "cell": {"a": 3.858, "c": 7.788}, "sites": [["Li", "2c", 0.25, 0.25, 0.0908], ["Ac", "2c", 0.25, 0.25, 0.6735], ["N", "2c", 0.25, 0.25, 0.3561], ["H", "2a", 0.75, 0.25, 0]]}}, "values": {"formation_energy_eV_per_atom": -0.916, "energy_above_hull_meV_per_atom": 0, "cohesive_energy_eV_per_atom": 3.97, "band_gap_eV": 0.84, "gap_is_direct": false, "least_direct_gap_eV": 1.32, "density_g_per_cm3": 7.17, "volume_Å3_per_atom": 14.41, "magnetic_order": "none", "formation_energy_with_spin_orbit_eV_per_atom": -0.916, "band_gap_with_spin_orbit_eV": 0.7, "least_direct_gap_with_spin_orbit_eV": 1.12, "dimensions_of_bonding": 3, "is_polar": false, "nearest_neighbours_Å": {"Li–N": 2.03, "Li–H": 2.06, "Ac–N": 2.47}, "neighbours": {"Li": "1 N at 2.03 Å and 4 H at 2.06 Å [LiNH₄ square pyramid]", "Ac": "5 N (1 at 2.47 and 4 at 2.74 Å), 5 Li (1 at 3.24 and 4 at 3.27 Å) and 8 Ac (4 at 3.84 and 4 at 3.86 Å)", "N": "1 Li at 2.03 Å and 5 Ac (1 at 2.47 and 4 at 2.74 Å)", "H": "4 Li at 2.06 Å"}, "shortest_distances_of_other_pairs_Å": {"Li–Li": 3.09}, "lowest_mixture_of_other_formulas": [{"formula": "AcN", "space_group": "P6_3mc", "share_of_atoms": 0.5, "formation_energy_eV_per_atom": -1.291, "structure_is_from": "the Materials Project"}, {"formula": "LiH", "space_group": "Fm-3m", "share_of_atoms": 0.5, "formation_energy_eV_per_atom": -0.468, "structure_is_from": "the Materials Project"}], "energy_above_that_mixture_meV_per_atom": -37}, "notes_on_the_results": {"notes": ["Through its 1 N and 4 H, Li shares edges with 4 Li, and corners with 4 Li (Li–H–Li 139°) and 5 Ac. Through its 5 N, Ac shares edges with 8 Ac, and corners with 5 Li and 4 Ac (Ac–N–Ac 170°).", "No moments survive from a start with parallel spins.", "The band gap is indirect, from A to Z. The least direct gap lies at Z.", "At its size, the gap in r²SCAN is typically 20 to 40% too narrow, by our tests, and can be under half the real one."]}, "run_times": {"relaxation_and_ground_state": ["The learned potential PET-MAD, first guess at the structure, which DFT may not use (8 atoms): 9 s on 4 vCPUs (Intel Xeon).", "r²SCAN single point, 3 runs (8 atoms): from 6 s (100 k-points) to 14 s (72 k-points, spin-polarised) on 4 vCPUs (Intel Xeon), summing to 32 s.", "r²SCAN relaxation, 3 runs (8 atoms): from 28 s (384 k-points, 2 steps) to 37 s (192 k-points, 7 steps) on 4 vCPUs (Intel Xeon), summing to 1.7 min.", "r²SCAN single point with band energies, 4 runs (8 atoms, 192 k-points): from 9 s (bands at 4 k-points) to 18 s (bands at 123 k-points) on 4 vCPUs (Intel Xeon), summing to 49 s.", "r²SCAN+SOC single point with band energies (8 atoms, 100 k-points, bands at 10 k-points): 39 s on 4 vCPUs (Intel Xeon).", "r²SCAN+SOC single point with band energies (8 atoms, 100 k-points, with a search for the band edges over many further k-points): 38 s on 16 vCPUs (Intel Xeon).", "Together these used 25 vCPU-minutes."]}}